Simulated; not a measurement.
{"formula": "TiCoZn", "space_group": "P4mm", "property": "relaxed structure and formation energy", "method": {"name": "r²SCAN", "program": "dft", "known_error": "On magnetic metals in our tests, it missed measured formation enthalpies by 0.08 eV per atom and volumes by 2% on average. Its competing phases and elements may have used any of our builds. Put on one zero, their energies agreed within 0.13 meV per atom in nine of ten, but about one magnetic run in fifty ended in another state."}, "notes": ["A learned potential took the relaxation's first steps, and DFT finished it. No distortion of lower symmetry was looked for, except any that an order of spins or orbitals brings, so the crystal may be unstable against one.", "The hull is built from a list of measured and predicted phases of these elements, in the same method. Most of those were relaxed by a learned potential and then loosely by DFT, which in a few left the potential's cell as it was.", "In our tests the cohesive energies of 22 transition metals missed by 0.4 eV per atom on average, and a compound carries its elements' errors in proportion.", "The states at the Fermi level are averaged over about 0.1 eV.", "A label such as Ti1 counts that element's sites, in the structure's order.", "The formation energy is relative to ω-Ti (lower in r²SCAN than its usual form), ferromagnetic fcc Co (lower in r²SCAN than its usual form) and hcp Zn.", "Our list of phases has no other structure of this formula, so none was compared.", "r²SCAN puts the magnetic metals Cr, Fe and Co too low in energy beside many of their compounds, so one that has been made can seem unstable, most of all where that element is among its competing phases. In our tests, the formation energies of CoSb, Co₂P, Zr₂Co, HfCo₂, FeGe, FeSi and Cr₃Si lay about 0.1 to 0.2 eV per atom above measured ones, but those of Pt's alloys with Cr or Fe (CrPt₃, FePt, FePt₃ and Fe₃Pt) lay about as far below.", "r²SCAN can give a metal moments that are too large, or that the real one lacks, and can choose the wrong order."], "values": {"formation_energy_eV_per_atom": -0.255, "energy_above_hull_meV_per_atom": 64, "cohesive_energy_eV_per_atom": 3.88, "band_gap_eV": 0.0, "states_at_fermi_level_per_eV_per_atom": 0.36, "unenhanced_sommerfeld_coefficient_mJ_per_K2_per_mol_of_atoms": 0.84, "density_g_per_cm3": 7.06, "volume_Å3_per_atom": 13.5, "magnetic_order": "ferrimagnetic", "kind_of_order_is_decided_in_this_method": true, "net_moment_μB_per_formula_unit": 0.45, "dimensions_of_bonding": 3, "is_polar": true, "nearest_neighbours_Å": {"Ti–Co": 2.49, "Co–Zn": 2.54, "Zn–Zn": 2.62}, "neighbours": {"Ti1": "8 Co (4 at 2.49 and 4 at 2.56 Å), 1 Zn at 2.82 Å and 5 Ti (4 at 2.95 and 1 at 3.06 Å)", "Ti2": "4 Co at 2.61 Å, 4 Zn at 2.80 Å and 5 Ti (4 at 2.95 and 1 at 3.06 Å)", "Co1": "8 Ti (4 at 2.56 and 4 at 2.61 Å) and 5 Co (1 at 2.86 and 4 at 2.95 Å)", "Co2": "4 Ti at 2.49 Å, 4 Zn at 2.54 Å and 5 Co (1 at 2.86 and 4 at 2.95 Å)", "Zn1": "4 Co at 2.54 Å, 8 Zn (4 at 2.62 and 4 at 2.95 Å) and 1 Ti at 2.82 Å", "Zn2": "8 Zn (4 at 2.62 and 4 at 2.95 Å) and 4 Ti at 2.80 Å"}, "lowest_mixture_of_other_formulas": [{"formula": "Ti3Co4Zn", "space_group": "R-3m", "share_of_atoms": 0.642, "formation_energy_eV_per_atom": -0.363, "structure_is_from": "Alexandria"}, {"formula": "TiZn2", "space_group": "P6_3/mmc", "share_of_atoms": 0.278, "formation_energy_eV_per_atom": -0.29, "structure_is_from": "the Materials Project"}, {"formula": "Co2Zn11", "space_group": "I-43m", "share_of_atoms": 0.08, "formation_energy_eV_per_atom": -0.065, "structure_is_from": "the Materials Project"}], "energy_above_that_mixture_meV_per_atom": 64}, "structure": {"cell": {"a": 2.945, "c": 9.338}, "sites": [["Ti", "1a", 0, 0, 0], ["Ti", "1a", 0, 0, 0.3279], ["Co", "1b", 0.5, 0.5, 0.1601], ["Co", "1b", 0.5, 0.5, 0.8542], ["Zn", "1a", 0, 0, 0.6978], ["Zn", "1b", 0.5, 0.5, 0.5276]], "relaxed_in": "r²SCAN", "before_relaxation": {"source": "a calculated one from the Alexandria database", "space_group": "P4mm", "cell": {"a": 2.913, "c": 9.619}, "sites": [["Ti", "1a", 0, 0, 0], ["Ti", "1a", 0, 0, 0.3236], ["Co", "1b", 0.5, 0.5, 0.1568], ["Co", "1b", 0.5, 0.5, 0.8584], ["Zn", "1a", 0, 0, 0.7], ["Zn", "1b", 0.5, 0.5, 0.5241]]}}, "run_times": {"relaxation_and_ground_state": ["The learned potential PET-OMat, first guess at the structure, which DFT may not use (6 atoms): 15 s on 4 vCPUs (AMD EPYC).", "r²SCAN single point, 14 runs: from 14 s (6 atoms, 588 k-points, light settings) to 69 s (12 atoms, 294 k-points, spin-polarised, light settings) on 4 vCPUs (Intel Xeon), summing to 8.7 min.", "r²SCAN single point, 6 runs (spin-polarised): from 20 s (24 atoms, 150 k-points, light settings) to 47 s (12 atoms, 400 k-points, light settings) on 16 vCPUs (Intel Xeon), summing to 3.1 min.", "r²SCAN relaxation, 4 runs (spin-polarised): from 12 s (6 atoms, 486 k-points, 5 steps) to 74 s (12 atoms, 240 k-points, 6 steps) on 16 vCPUs (Intel Xeon), summing to 2.1 min.", "r²SCAN single point, 2 runs (12 atoms, spin-polarised, light settings): 57 s (294 k-points) and 6.9 min (400 k-points) on 4 vCPUs (Intel Xeon).", "r²SCAN single point with band energies (6 atoms, 1,152 k-points, bands at 247 k-points, spin-polarised): 32 s on 16 vCPUs (Intel Xeon).", "Together these used 2.7 vCPU-hours."]}}